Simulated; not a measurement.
{"formula": "BaIr2F12", "space_group": "P-1", "property": "band gap", "method": {"name": "HSE06, without phonons or spin–orbit coupling", "program": "dft", "known_error": "In our one test on a magnet of a 4d or 5d metal HSE06's gap was about 2 eV wider than the measured one, and in 44 magnetic insulators of 3d metals it missed by 0.7 eV on average."}, "notes": ["HSE06 with spin–orbit coupling isn't set up here for magnets.", "Spin–orbit coupling, which is left out, may change this gap.", "An atomic sphere holds only a third to three quarters of a 4d or 5d ion's spin.", "Coordinates of k are in the reciprocal axes of the conventional cell.", "The remaining notes are on the crystal's structure and ground state.", "The ground state's two gaps alone don't show whether spin–orbit coupling has inverted the bands.", "The magnetic orders were compared without spin–orbit coupling, which is strong on Ir, and can change which is lowest.", "r²SCAN+rVV10 can choose the wrong magnetic order, or give one to a crystal that really has none."], "caution": "The crystal's structure or ground state is in some doubt; see the notes after the results.", "structure": {"cell": {"a": 4.872, "b": 4.965, "c": 8.716, "alpha": 92.6, "beta": 102.25, "gamma": 97.04}, "sites": [["Ba", "1a", 0, 0, 0], ["Ir", "2i", 0.3129, 0.3954, 0.725], ["F", "2i", 0.0449, 0.8254, 0.3037], ["F", "2i", 0.1544, 0.6806, 0.623], ["F", "2i", 0.2247, 0.5363, 0.9135], ["F", "2i", 0.3315, 0.3725, 0.2247], ["F", "2i", 0.398, 0.239, 0.5513], ["F", "2i", 0.4619, 0.1108, 0.8519]], "relaxed_in": "r²SCAN+rVV10", "starting_structure": "a calculated one from the Open Quantum Materials Database"}, "values": {"band_gap_eV": 2.04, "gap_type": "indirect, but nearly direct", "valence_top_at": "zone-boundary point k = (0, 0.5, 0)", "conduction_bottom_at": "zone-boundary point k = (0.5, 0, 0)", "least_direct_gap_eV": 2.06, "least_direct_gap_at": "zone-boundary point k = (0, 0.5, 0)", "band_gap_with_spin_orbit_eV": null, "sizes_of_the_largest_moments_within_atomic_spheres_μB": {"Ir": 0.9, "F": 0.22}}, "ground_state": {"method": "r²SCAN+rVV10", "program": "dft", "energy_above_hull_meV_per_atom": 0, "band_gap_eV": 0.48, "band_gap_with_spin_orbit_eV": 0.28, "magnetic_order": "antiferromagnetic", "kind_of_order_is_decided_in_this_method": false}, "notes_on_the_results": {"notes": ["The remaining notes are on the crystal's structure and ground state.", "The crystal's relaxation began in space group P1 with 15 atoms in the primitive cell, and ended within 0.03 Å of the higher symmetry of space group P-1.", "The magnetic order is undecided, since the lowest states are too close to rank with confidence.", "The gap depends on the order: in r²SCAN+rVV10 and on the same k-points, another state, with a net moment of 4.0 μB per formula unit, has a gap that is 0.09 eV narrower.", "By the formula's charges, its Ir has four 5d electrons, and in an octahedron spin–orbit coupling usually leaves such an ion with no moment (J = 0). So the real crystal may well have no moments on Ir, and no order of them. In our tests K₂OsBr₆ and Ba₂YIrO₆ kept their moments even with the coupling, though both are really non-magnetic (Warzanowski et al., doi:10.1103/PhysRevB.108.125120, 2023; and Hammerath et al., arXiv:1707.06027, 2017)."]}, "run_times": {"this_property": ["HSE06 single point with band energies (15 atoms, 50 k-points, bands at 7 k-points, spin-polarised): 66 s on 16 vCPUs (AMD EPYC)."]}}